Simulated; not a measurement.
{"material": "Ag(001) on TaC(001) (rock salt structure)", "family": "metal films on conducting carbides and nitrides", "design": {"metal": "Ag(001)", "substrate": "TaC(001)"}, "interface": "Ag(001) on TaC(001) (rock salt structure)", "metal_structure": "fcc", "model": "A clean film on a clean face, at 0 K. It is strained to a common cell with at least six of its atoms to a layer, and never to a smaller one or a multiple of that, even where the two lattices match, so it usually meets the face at many different sites. The work of adhesion is the work to part them, or twice the metal's surface energy if that is less. The contact angle follows from it by the Young–Dupré equation.", "method": "r²SCAN+rVV10 with PAW at 450 eV, in the DFT code. The learned potential PET-MAD searched for the face's reconstruction and the film's placing, and DFT relaxed the lowest that it found, with the ceramic's lower half held and the film's outer layers rigid. There is no dipole correction. Each material's crystal and surface energy, and an insulator's band edges, were calculated once beforehand, and aren't among this design's timed runs.", "check_against_measurements": {"summary": "The work of adhesion was compared with published wetting, mostly read at second hand (Samsonov 1980, Xiao 1996, Nicholas 1998, Frage 2002, and others). Nearly all is of liquid drops, whose works were divided by 0.78, the median ratio of the liquids' measured tensions to the calculated surface energies. Only six pairs on these crystals were scored, too few for a verdict. Changes between Ag, Cu, Co and Ni on TiN were 0.89 J/m² off, against 1.68 for predicting none. The one change of substrate was 2.7 J/m² off, against a single doubtful angle for Co on ZrN, so the least change is supported only for a change of metal. On TiN and TiC, Ag, Cu, Co and Sn came out 0.5 to 1.2 J/m² too high. Pairs that reacted in the laboratory or were disputed were left out, though some are allowed here, such as Co on TiC. The angle was not scored, and the height is unchecked. Those six are all on the rock salt structure. Two that were found later, Cu on Mo₂C and Ag on Ti₂SnC, were missed by 0.1 and 0.2 J/m². The second was calculated to wet fully, so its value is just twice silver's surface energy. The other structures are unchecked, as are films of Sb, Bi and compounds.", "properties": {"work of adhesion": {"bar": "missed, with an error in a change of 1.30 J/m² where at most 0.45 was allowed, on 4 independent changes where 8 were needed", "least_change_taken_as_resolved": "1.5 J/m²"}}}, "known_limit": "The work to part is the strained film's, while the metal's surface energy is the unstrained one. The contact angle, the cap on the work of adhesion and any interface energy therefore mix the two, and may be biased where the strain changes the film's area by over 5%, as it does in this cell. The size of that bias wasn't calculated.", "work_of_adhesion_J_per_m2": 1.68, "work_to_part_J_per_m2": 1.68, "work_to_part_before_sides_relax_J_per_m2": 1.8, "work_to_part_by_PET_MAD_J_per_m2": 1.04, "given_back_as_sides_relax_J_per_m2": {"film": 0.05, "ceramic": 0.07}, "contact_angle_degrees": 73, "metal_surface_energy_J_per_m2": 1.29, "ceramic_surface_energy_mean_of_both_faces_J_per_m2": 2.14, "first_layer_above_highest_ceramic_atom_angstrom": 2.46, "first_layer_to_nearest_ceramic_atom": {"Ag–C": {"least_angstrom": 2.39, "mean_angstrom": 2.79, "film_atoms": 9, "film_atoms_near_the_least": 4, "near_means_within_angstrom": 0.35}, "Ag–Ta": {"least_angstrom": 2.84, "mean_angstrom": 2.93, "film_atoms": 9, "film_atoms_near_the_least": 9, "near_means_within_angstrom": 0.35}}, "in_the_top_angstrom_of_a_cell_of_the_bare_face": "1 C and 1 Ta", "area_angstrom2": 79.4, "film_principal_strains": [0.0305, 0.0305], "angle_as_laid_between_film_shortest_in_plane_bond_and_face_shortest_repeat_degrees": 45.0, "k_mesh": [3, 3, 1], "structure_relaxed_by_PET_MAD": {"cell_angstrom": [[6.299, 6.299, 0.0], [-6.299, 6.299, 0.0], [0.0, 0.0, 26.32]], "elements": ["C", "C", "C", "C", "C", "C", "C", "C", "Ta", "Ta", "Ta", "Ta", "Ta", "Ta", "Ta", "Ta", "C", "C", "C", "C", "C", "C", "C", "C", "Ta", "Ta", "Ta", "Ta", "Ta", "Ta", "Ta", "Ta", "C", "C", "C", "C", "C", "C", "C", "C", "Ta", "Ta", "Ta", "Ta", "Ta", "Ta", "Ta", "Ta", "C", "C", "C", "C", "C", "C", "C", "C", "Ta", "Ta", "Ta", "Ta", "Ta", "Ta", "Ta", "Ta", "Ag", "Ag", "Ag", "Ag", "Ag", "Ag", "Ag", "Ag", "Ag", "Ag", "Ag", "Ag", "Ag", "Ag", "Ag", "Ag", "Ag", "Ag", "Ag", "Ag", "Ag", "Ag", "Ag", "Ag", "Ag", "Ag", "Ag", "Ag", "Ag", "Ag", "Ag", "Ag", "Ag", "Ag", "Ag", "Ag"], "positions_angstrom": [[-1.576, 4.724, 5.5], [-1.576, 7.873, 5.5], [1.574, 1.574, 5.5], [1.574, 4.724, 5.5], [1.574, 7.873, 5.5], [1.574, 11.023, 5.5], [4.723, 4.724, 5.5], [4.723, 7.873, 5.5], [3.149, 9.448, 5.703], [-3.15, 6.298, 5.703], [6.298, 6.298, 5.703], [-0.001, 3.149, 5.703], [-0.001, 6.298, 5.703], [-0.001, 9.448, 5.703], [3.149, 3.149, 5.703], [3.149, 6.298, 5.703], [-3.15, 3.15, 7.799], [-3.15, 6.299, 7.799], [0.0, 0.0, 7.799], [0.0, 3.15, 7.799], [-0.0, 6.299, 7.799], [0.0, 9.449, 7.799], [3.15, 3.15, 7.799], [3.15, 6.299, 7.799], [-1.575, 4.724, 7.799], [-1.575, 7.874, 7.799], [1.575, 1.575, 7.799], [1.575, 4.724, 7.799], [1.575, 7.874, 7.799], [-4.724, 4.724, 7.799], [4.724, 4.724, 7.799], [-1.575, 1.575, 7.799], [-1.576, 4.724, 10.057], [-1.575, 7.873, 10.046], [1.576, 1.572, 10.055], [1.575, 4.724, 10.086], [1.575, 7.875, 10.064], [-4.724, 4.724, 10.064], [4.726, 4.724, 10.063], [-1.574, 1.575, 10.046], [-3.155, 3.151, 9.983], [-3.153, 6.294, 9.98], [0.002, -0.006, 9.982], [0.008, 3.158, 9.987], [0.01, 6.293, 9.985], [0.004, 9.452, 9.985], [3.144, 3.16, 9.986], [3.142, 6.293, 9.986], [3.151, 9.448, 12.359], [-3.15, 6.298, 12.35], [6.299, 6.3, 12.358], [-0.0, 3.148, 12.33], [-0.003, 6.299, 12.323], [-0.003, 9.446, 12.362], [3.15, 3.147, 12.326], [3.151, 6.3, 12.317], [-1.576, 4.724, 12.143], [-1.578, 7.871, 12.128], [1.575, 1.572, 12.141], [1.573, 4.722, 12.201], [1.574, 7.87, 12.156], [1.574, 11.023, 12.161], [4.721, 4.725, 12.154], [4.727, 7.875, 12.129], [-0.568, 17.171, 14.869], [1.465, 15.144, 14.874], [-2.787, 19.223, 14.657], [-2.797, 15.18, 14.674], [-0.531, 12.914, 14.668], [-4.822, 17.181, 15.042], [1.468, 19.231, 14.824], [3.528, 17.166, 14.831], [-0.527, 21.478, 14.7], [-0.66, 19.325, 16.72], [1.488, 17.195, 16.844], [3.623, 15.039, 16.724], [-2.667, 17.19, 16.798], [-0.674, 15.03, 16.736], [1.484, 13.036, 16.797], [-4.81, 15.02, 16.802], [-2.684, 13.017, 16.699], [-0.681, 10.893, 16.8], [-0.621, 17.18, 18.782], [1.479, 15.08, 18.782], [-2.721, 19.28, 18.782], [-2.721, 15.08, 18.782], [-0.621, 12.98, 18.782], [-4.821, 17.18, 18.782], [1.479, 19.28, 18.782], [3.578, 17.18, 18.782], [-0.621, 21.379, 18.782], [-0.621, 19.28, 20.82], [1.479, 17.18, 20.82], [3.578, 15.08, 20.82], [-2.721, 17.18, 20.82], [-0.621, 15.08, 20.82], [1.479, 12.98, 20.82], [-4.821, 15.08, 20.82], [-2.721, 12.98, 20.82], [-0.621, 10.88, 20.82]]}, "structure_relaxed_by_DFT": {"cell_angstrom": [[6.299, 6.299, 0.0], [-6.299, 6.299, 0.0], [0.0, 0.0, 26.32]], "elements": ["C", "C", "C", "C", "C", "C", "C", "C", "Ta", "Ta", "Ta", "Ta", "Ta", "Ta", "Ta", "Ta", "C", "C", "C", "C", "C", "C", "C", "C", "Ta", "Ta", "Ta", "Ta", "Ta", "Ta", "Ta", "Ta", "C", "C", "C", "C", "C", "C", "C", "C", "Ta", "Ta", "Ta", "Ta", "Ta", "Ta", "Ta", "Ta", "C", "C", "C", "C", "C", "C", "C", "C", "Ta", "Ta", "Ta", "Ta", "Ta", "Ta", "Ta", "Ta", "Ag", "Ag", "Ag", "Ag", "Ag", "Ag", "Ag", "Ag", "Ag", "Ag", "Ag", "Ag", "Ag", "Ag", "Ag", "Ag", "Ag", "Ag", "Ag", "Ag", "Ag", "Ag", "Ag", "Ag", "Ag", "Ag", "Ag", "Ag", "Ag", "Ag", "Ag", "Ag", "Ag", "Ag", "Ag", "Ag"], "positions_angstrom": [[-1.576, 4.724, 5.5], [-1.576, 7.873, 5.5], [1.574, 1.574, 5.5], [1.574, 4.724, 5.5], [1.574, 7.873, 5.5], [1.574, 11.023, 5.5], [4.723, 4.724, 5.5], [4.723, 7.873, 5.5], [3.149, 9.448, 5.703], [-3.15, 6.298, 5.703], [6.298, 6.298, 5.703], [-0.001, 3.149, 5.703], [-0.001, 6.298, 5.703], [-0.001, 9.448, 5.703], [3.149, 3.149, 5.703], [3.149, 6.298, 5.703], [-3.15, 3.15, 7.799], [-3.15, 6.299, 7.799], [0.0, 0.0, 7.799], [0.0, 3.15, 7.799], [0.0, 6.299, 7.799], [0.0, 9.449, 7.799], [3.15, 3.15, 7.799], [3.15, 6.299, 7.799], [-1.575, 4.724, 7.799], [-1.575, 7.874, 7.799], [1.575, 1.575, 7.799], [1.575, 4.724, 7.799], [1.575, 7.874, 7.799], [-4.724, 4.724, 7.799], [4.724, 4.724, 7.799], [-1.575, 1.575, 7.799], [-1.578, 4.721, 10.053], [-1.578, 7.87, 10.041], [1.572, 1.57, 10.053], [1.572, 4.721, 10.082], [1.572, 7.871, 10.056], [-4.728, 4.721, 10.058], [4.722, 4.721, 10.055], [-1.578, 1.571, 10.041], [-3.161, 3.152, 9.932], [-3.16, 6.288, 9.928], [0.004, -0.012, 9.931], [0.01, 3.158, 9.945], [0.01, 6.284, 9.948], [0.005, 9.452, 9.933], [3.134, 3.159, 9.948], [3.134, 6.284, 9.951], [3.149, 9.441, 12.292], [-3.15, 6.298, 12.288], [6.292, 6.298, 12.291], [-0.004, 3.146, 12.258], [-0.004, 6.296, 12.248], [-0.007, 9.441, 12.292], [3.147, 3.145, 12.253], [3.148, 6.297, 12.237], [-1.578, 4.721, 12.136], [-1.58, 7.868, 12.114], [1.572, 1.572, 12.136], [1.571, 4.72, 12.192], [1.572, 7.871, 12.143], [1.571, 11.018, 12.144], [4.722, 4.721, 12.141], [4.722, 7.87, 12.115], [-0.561, 17.179, 14.824], [1.478, 15.141, 14.838], [-2.763, 19.244, 14.62], [-2.78, 15.169, 14.644], [-0.544, 12.934, 14.635], [-4.807, 17.202, 14.981], [1.477, 19.243, 14.778], [3.533, 17.179, 14.784], [-0.528, 21.478, 14.665], [-0.652, 19.336, 16.662], [1.495, 17.205, 16.768], [3.634, 15.052, 16.667], [-2.661, 17.204, 16.727], [-0.665, 15.044, 16.676], [1.494, 13.043, 16.73], [-4.805, 15.04, 16.726], [-2.678, 13.03, 16.65], [-0.668, 10.906, 16.725], [-0.613, 17.194, 18.669], [1.487, 15.094, 18.669], [-2.713, 19.294, 18.669], [-2.713, 15.094, 18.669], [-0.613, 12.994, 18.669], [-4.812, 17.194, 18.669], [1.487, 19.294, 18.669], [3.587, 17.194, 18.669], [-0.613, 21.393, 18.669], [-0.613, 19.294, 20.707], [1.487, 17.194, 20.707], [3.587, 15.094, 20.707], [-2.713, 17.194, 20.707], [-0.613, 15.094, 20.707], [1.487, 12.994, 20.707], [-4.812, 15.094, 20.707], [-2.713, 12.994, 20.707], [-0.613, 10.895, 20.707]]}, "run_times": ["search of a film's placings with PET-MAD (100 atoms): 40 s on 16 vCPUs (AMD EPYC).", "r²SCAN+rVV10 relaxation of a slab, 5 runs (36 to 100 atoms): 39 to 325 s each on 16 vCPUs (AMD EPYC)."]}